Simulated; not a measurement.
{"series": "Films of PtGa2 (space group Fm-3m) with diffuse faces", "what_changes": "the face and the current's direction", "about": "These values are gathered from the members' own records, and the series may have further members that aren't given here. A pair of members is compared in the methods that have both. The methods disagree on it if two put it in opposite orders, each by more than any stated margin, and it's otherwise too close to tell if one is within that margin. Signs are counted likewise. A percentage is null where the mean size is within the margin. Agreement between methods doesn't show that they're right.", "quantities": [{"quantity": "the resistivity at 10 nm and 295 K, in µΩ cm", "methods_and_checks": ["Plane-wave PAW DFT, on perfect crystals, each at its functional's own 0 K lattice. Each film or square line is a flawless single crystal at 295 K, with the bulk's bands, and with walls that are assumed to scatter every electron diffusely. Grain boundaries, liners, surface states and confinement are left out, so the narrowest widths only show that model's limit. It's solved in the relaxation-time approximation, in which each state takes the transport time of the nearest patch of the Fermi surface in the bulk's full Boltzmann solution for scattering by phonons. A mean is over 192 evenly spread orientations, as for long grains in series. This model passed its lab check on elemental metals' films. With diffuse faces the main method differed from 16 measured rises in resistivity of thin single-crystal films, of 6 elemental metals and nearly all from one laboratory, by 39% on average (12 too low), where our limit for passing is 50%, and gave about half of the one magnet's. It differed from 12 less certain values by a factor of 1.5 on average. An earlier study of this model missed a stricter limit on more films. Lines are unchecked. No compound has a firm check. The indices count a conventional cell whose a, b and c are 5.93, 5.93 and 5.93 Å. In r²SCAN with spin–orbit coupling the program warned that its phonons hadn't converged with their meshes."], "members": [{"member": "(001), with the current along [110]", "r²SCAN": 15.6, "PBEsol": 15.7, "RPBE": 18.4, "r²SCAN with spin–orbit coupling": 16.1}, {"member": "(001), with the current at right angles to [110]", "r²SCAN": 15.6, "PBEsol": 15.7, "RPBE": 18.4, "r²SCAN with spin–orbit coupling": 16.1}, {"member": "(110), with the current along [1-10]", "r²SCAN": 13.3, "PBEsol": 13.6, "RPBE": 16.8, "r²SCAN with spin–orbit coupling": 14.6}, {"member": "(110), with the current at right angles to [1-10]", "r²SCAN": 14.4, "PBEsol": 14.6, "RPBE": 17.6, "r²SCAN with spin–orbit coupling": 15.2}, {"member": "(111), with the current along [10-1]", "r²SCAN": 14.8, "PBEsol": 14.9, "RPBE": 17.8, "r²SCAN with spin–orbit coupling": 15.9}, {"member": "(111), with the current at right angles to [10-1]", "r²SCAN": 14.8, "PBEsol": 14.9, "RPBE": 17.8, "r²SCAN with spin–orbit coupling": 15.9}], "agreement": {"margin": 0.1, "all methods": {"on_each_member's_sign": {"agree": 6, "disagree": 0}, "on_each_pair's_order": {"agree": 13, "disagree": 0, "too_close_to_tell": 2}}, "PBEsol against r²SCAN": {"on_each_member's_sign": {"agree": 6, "disagree": 0}, "on_each_pair's_order": {"agree": 13, "disagree": 0, "too_close_to_tell": 2}, "mean_difference": 0.15, "mean_absolute_difference_as_percent_of_the_mean_size": 1.0, "mean_absolute_difference_in_changes_between_members_as_percent_of_their_mean_size": 8.6}, "RPBE against r²SCAN": {"on_each_member's_sign": {"agree": 6, "disagree": 0}, "on_each_pair's_order": {"agree": 13, "disagree": 0, "too_close_to_tell": 2}, "mean_difference": 3.05, "mean_absolute_difference_as_percent_of_the_mean_size": 20.7, "mean_absolute_difference_in_changes_between_members_as_percent_of_their_mean_size": 31.1}, "r²SCAN with spin–orbit coupling against r²SCAN": {"on_each_member's_sign": {"agree": 6, "disagree": 0}, "on_each_pair's_order": {"agree": 13, "disagree": 0, "too_close_to_tell": 2}, "mean_difference": 0.883, "mean_absolute_difference_as_percent_of_the_mean_size": 6.0, "mean_absolute_difference_in_changes_between_members_as_percent_of_their_mean_size": 40.4}}}]}